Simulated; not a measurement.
{"what": "the O 1s, Si 2p, In 3d and Zn 2p XPS lines at a defect", "defect": "a vacancy of O", "passivant": "H", "place": "0.5 Å into the amorphous InGaZnO₄ from interface 1, amorphous InGaZnO₄ under amorphous SiO₂", "stack": "amorphous SiO₂ on amorphous InGaZnO₄ (model 2)", "series": ["XPS lines: H at the O vacancy of amorphous SiO₂ in a stack of amorphous SiO₂ on amorphous InGaZnO₄ (model 2), by its depth at interface 1, amorphous InGaZnO₄ under amorphous SiO₂"], "model": "The clean cell has 245 atoms and is 11.0 × 11.0 Å in the plane. It repeats 14 Å of amorphous InGaZnO₄ and 13 Å of amorphous SiO₂, with no vacuum. The periodic stack has 14 Å of amorphous InGaZnO₄ and 13 Å of amorphous SiO₂, with two abrupt interfaces and no hydrogen. Both glasses were melted and quenched together, with walls to keep their cations from mixing, on the learned potential NEP89, and then annealed on the learned potential PET-MAD, while a restraint kept the layers from polarising along the normal. This one was chosen from 8 that r²SCAN relaxed, by their energies, gaps, built-in fields and odd coordinations. r²SCAN aged it by keeping whichever of 280 local disturbances lowered it, and relaxed its atoms and its period at a fixed area. It is one model of many possible local structures.", "method": "XPS binding energies by ΔSCF in VASP 6.6.1, with plane waves to 420 eV and PAW potentials, in the screened hybrid HSE06, the meta-GGA r²SCAN and the GGA PBEsol, each self-consistent. A binding energy is the total energy with one core electron taken from one atom, less the ground state's, with the atoms held. The valence electrons relax about the hole. The hole is spherical and has no spin, and the other core electrons are frozen, so there are no multiplets, spin–orbit splittings, satellites or widths. The structures were relaxed beforehand in our DFT code's HSE06. The runs have the one k-point (¼, ¼, ¼). The electron leaves the cell, and the hole's periodic images are removed by this study's own solution of Komsa and Pasquarello's model, with the layers' calculated optical permittivities. That leaves a lone hole at its nearest interface, with the thick layer on each side going on for ever, and with any layer of under 8.5 Å between them as it is. No layer has free carriers. The defect has the lowest form that a search found near its site, from starts that were built by rule or proposed by learned potentials. It's named as it was built, and its bonds show what it became. Only a few of the added and near atoms have a hole. Most near ones were picked for a bond to an added atom or for the largest change of their potential in our DFT code, so they aren't typical. Each charge has the spin that a search for lower electronic states found in our DFT code, and keeps it with the hole. Of the charges that stayed at the defect, those given are up to three that HSE06 has lowest as the Fermi level crosses the upper half of the gap of amorphous InGaZnO₄, with the one at its top, and the neutral one of a bare O vacancy. None under −4 was tried, and those over +4 only for some impurities and added protons. The defect's own images are removed by that model too, with static permittivities, and its cell is lined up with the clean stack at the far atoms. The PAW files are Ga_d, H, In_d, O, Si_GW and Zn. VASP's warning from BRMIX comes once, as a charged cell's run starts from neutral atoms' densities, and is harmless there. Where mixing didn't settle, a run went on by direct minimisation, and any error from FEXCP is that first try's.", "known_errors": "Against measurements, this study's HSE06 values (r²SCAN's at metals) were off on average by 0.32 eV (28.4%) in 55 shifts of atoms at interfaces or defects (with the right sign in 50 of the 51 of 0.3 eV or more), 0.33 eV (12.1%) in 16 shifts between layers (with the right sign in 16 of the 16 of 0.3 eV or more) and 0.42 eV (42% of a typical shift of 1 eV) in 38 lines counted from another element's or from a metal's Fermi level. Our marks are 25% with nine right signs in ten for each of the first two groups, and 0.5 eV for the third. By those, the first misses. Without GeO₂'s values, whose miss led us to change Ge's PAW file, the first group was 0.29 eV (26.6%) off, and the first misses. 49 more measured values have no calculated one. A measured peak's assignment to a bonding is itself often inferred, and some were measured on another shell, as Ga's and Ge's 3d. Of the shifts in the first two groups, O's 12 were 0.50 eV (32.1%) off; Si's 36 were 0.20 eV (10.8%) off; In's 2 were 0.20 eV (41%) off, too small. As a test of the frozen core, HSE06's shifts between gas molecules were set against all-electron ΔSCF in PySCF: O 1s was, on average over 15 shifts, 0.02 eV (1%) off; Si 2p was, on average over 5 shifts, 0.26 eV (12%) too large; In 3d was, in one shift, within 0.01 eV (1%); Zn 2p was, on average over 2 shifts, 0.07 eV (5%) too small. In r²SCAN, a cell of twice the area moved six shifts in three clean stacks by up to 0.04 eV (4% of a shift of 1 eV), and a 4 × 4 mesh of k-points by up to 0.01. A shift between two layers includes this model's interface dipole. Its error can only be judged from the band offsets, which have the functional's own error too. In our DFT code's HSE06 its barrier for holes from amorphous InGaZnO₄ into amorphous SiO₂, as a mean over its interfaces, is 0.48 eV (30%) under one laboratory's measurement. Over this study's defects the size checks average 0.02, 0.03 and 0.07 eV at charges 0, ±1 and ±2 (about 9, 3 and 6% of the initial-state changes), though far-reaching forms have none. At ±3 and ±4, where few have one, the correction for the defect's images averages 0.4 eV (25%). No higher charge has one, so those are the least sure. ", "notes": ["With the defect in charge +3, the passivant has left the vacancy's neighbours, and bonds only to O76; Si157 lies 2.2 Å from its own site in the clean stack; H246 lies 2.7 Å from the site of O186, on which it was put; 10 bonds beyond the defect's own atoms have formed or broken, so the changes include a rearrangement of the stack.", "With the defect in charge +1, 4 bonds beyond the defect's own atoms have formed or broken, so the changes include a rearrangement of the stack.", "A hole and its periodic images can pull an empty level under the filled ones, and the lowest state then has electrons in that level, which sudden photoemission need not put there. Where that happened or was likely, or the run didn't settle, the value is instead that of the state which direct minimisation reaches from the ground state's orbitals, with no empty bands, of which VASP warns. That is so in PBEsol for In33 in charge +3."], "conventions": "A shift is positive where the binding energy is higher, and counts from a layer's mean line in the clean stack: O 1s, In 3d and Zn 2p from that of the amorphous InGaZnO₄ and Si 2p from that of the amorphous SiO₂. A mean line is that of the layer's regular inner atoms, with their mean initial state and the mean screening of up to three of them. A shift's initial-state part is that of the core's Kohn–Sham level in the ground state, and its final-state part is the rest, which comes from how the hole is screened. Each binding energy is calculated as a difference from the same line in a gas, and put on an absolute scale by the measured O 1s at 539.9 eV in H₂O (as given in Huang, J. Chem. Theory Comput., 20, 7990, 2024), Si 2p at 107.3 eV in SiH₄ (as given in Ozaki, arXiv:1607.05544, 2016) and Zn 2p₃/₂ at 1029.1 eV in Zn (as given in J. Chem. Phys., 68, 696, 1978). A shift uses no measured value. The valence edge of amorphous InGaZnO₄ is its bulk's, at the layer's middle in the clean stack, in each functional's own bands, and a crystal's includes spin–orbit coupling. Its distance from this cell's last filled level is our DFT code's, with r²SCAN's for PBEsol. A measurement from the Fermi level is higher by that level's height over the edge. An IAO charge is an atom's charge in our DFT code's intrinsic atomic orbitals, in HSE06, without the hole. Atoms keep their numbers in the clean stack. A depth counts from the plane that divides two layers, which an interface's own atoms can lie on either side of. Interface 1 is amorphous InGaZnO₄ under amorphous SiO₂. Interface 2 is amorphous InGaZnO₄ over amorphous SiO₂. Added atoms follow the last. A change is an atom's binding energy with the defect, less its own in the clean stack. Places in Å count from the defect's centre, with z across the layers. In the model of the images the defect is three Gaussian charges of either sign, at that centre and 4 Å above and below it, which add up to its own and are fitted to the far atoms' levels.", "mean_lines_of_the_clean_stack": [{"line": "In 3d", "layer": "amorphous InGaZnO₄", "inner_atoms": 8, "of_which_a_hole_counts_in_the_mean": 3, "shift_eV": "the zero", "In 3d binding energy from the valence edge of amorphous InGaZnO₄, less that of gaseous InCl₃ from the vacuum, eV": {"HSE06": -10.94, "r²SCAN": -10.19, "PBEsol": -9.98}, "standard_deviation_of_their_initial_state_shifts_in_PBEsol_eV": 0.25, "slope_of_the_layer's_initial_state_shifts_along_z_in_PBEsol_eV_per_nm": -0.07, "part of the line that is screening by the other layers, in the continuum model, eV": 0.05}, {"line": "Zn 2p", "layer": "amorphous InGaZnO₄", "inner_atoms": 10, "of_which_a_hole_counts_in_the_mean": 3, "shift_eV": "the zero", "Zn 2p₃/₂ binding energy from the valence edge of amorphous InGaZnO₄, eV": {"HSE06": 1018.98, "r²SCAN": 1019.67, "PBEsol": 1019.78}, "standard_deviation_of_their_initial_state_shifts_in_PBEsol_eV": 0.25, "slope_of_the_layer's_initial_state_shifts_along_z_in_PBEsol_eV_per_nm": -0.07, "part of the line that is screening by the other layers, in the continuum model, eV": 0.05}, {"line": "O 1s", "layer": "amorphous InGaZnO₄", "inner_atoms": 46, "of_which_a_hole_counts_in_the_mean": 3, "shift_eV": "the zero", "O 1s binding energy from the valence edge of amorphous InGaZnO₄, eV": {"HSE06": 527.93, "r²SCAN": 528.75, "PBEsol": 529.07}, "standard_deviation_of_their_initial_state_shifts_in_PBEsol_eV": 0.33, "slope_of_the_layer's_initial_state_shifts_along_z_in_PBEsol_eV_per_nm": -0.07, "part of the line that is screening by the other layers, in the continuum model, eV": 0.04}, {"line": "Si 2p", "layer": "amorphous SiO₂", "inner_atoms": 18, "of_which_a_hole_counts_in_the_mean": 3, "shift_eV": "the zero", "Si 2p binding energy from the valence edge of amorphous InGaZnO₄, eV": {"HSE06": 100.71, "r²SCAN": 101.47, "PBEsol": 101.47}, "standard_deviation_of_their_initial_state_shifts_in_PBEsol_eV": 0.28, "slope_of_the_layer's_initial_state_shifts_along_z_in_PBEsol_eV_per_nm": -0.48, "part of the line that is screening by the other layers, in the continuum model, eV": -0.09}, {"line": "O 1s", "layer": "amorphous SiO₂", "inner_atoms": 34, "of_which_a_hole_counts_in_the_mean": 3, "shift_eV": {"HSE06": 1.82, "r²SCAN": 1.83, "PBEsol": 1.73}, "O 1s binding energy from the valence edge of amorphous InGaZnO₄, eV": {"HSE06": 529.75, "r²SCAN": 530.58, "PBEsol": 530.8}, "standard_deviation_of_their_initial_state_shifts_in_PBEsol_eV": 0.21, "slope_of_the_layer's_initial_state_shifts_along_z_in_PBEsol_eV_per_nm": -0.48, "part of the line that is screening by the other layers, in the continuum model, eV": -0.09}], "the_same_atoms_in_the_clean_stack": [{"atom": "O76", "place": "1.2 Å into the amorphous InGaZnO₄ from interface 1", "bonds_angstrom": {"Zn58": 1.871, "Zn56": 1.887, "In24": 2.069}, "bond_angles_degrees": [103, 120, 121], "iao_charge": -1.17, "O 1s shift, eV": {"HSE06": -0.52, "r²SCAN": -0.48, "PBEsol": -0.44}, "parts_of_PBEsol's_shift_eV": {"initial_state": -0.55, "final_state": 0.11}}, {"atom": "Si157", "place": "0.6 Å into the amorphous SiO₂ from interface 1", "bonds_angstrom": {"O177": 1.623, "O186": 1.637, "O204": 1.638, "O233": 1.64}, "iao_charge": 1.75, "Si 2p shift, eV": {"HSE06": -0.52, "r²SCAN": -0.54, "PBEsol": -0.56}, "parts_of_PBEsol's_shift_eV": {"initial_state": -0.15, "final_state": -0.41}}, {"atom": "In33", "place": "1.3 Å into the amorphous InGaZnO₄ from interface 1", "bonds_angstrom": {"O106": 2.097, "O122": 2.111, "O79": 2.151, "O241": 2.169, "O78": 2.19, "O186": 2.351}, "iao_charge": 1.25, "In 3d shift, eV": {"HSE06": 0.2, "r²SCAN": 0.19, "PBEsol": 0.19}, "parts_of_PBEsol's_shift_eV": {"initial_state": -0.03, "final_state": 0.22}}, {"atom": "Zn44", "place": "1.4 Å into the amorphous InGaZnO₄ from interface 1", "bonds_angstrom": {"O224": 1.907, "O106": 1.925, "O186": 1.97, "O234": 2.048}, "iao_charge": 1.53, "Zn 2p shift, eV": {"HSE06": 0.39, "r²SCAN": 0.35, "PBEsol": 0.36}, "parts_of_PBEsol's_shift_eV": {"initial_state": 0.2, "final_state": 0.16}}], "with_the_defect": [{"charge": "+3", "net_spin_moment_mu_B": 0, "Fermi levels at which our DFT code's HSE06 has it lowest of the charges that stayed at the defect, in eV over the valence edge of amorphous InGaZnO₄ where that layer comes nearest, in a gap of 2.62 eV": [0.0, 2.44], "place": "0.3 Å into the amorphous InGaZnO₄ from interface 1", "new_bonds_angstrom": {"In36–O192": 2.13, "Zn44–O126": 2.03, "Zn48–O63": 2.27, "Zn56–O77": 2.03, "O76–H246": 0.97, "O134–Si157": 1.8}, "broken_bonds_angstrom": {"In25–O119": 2.54, "In34–O192": 3.08, "In36–O87": 3.16, "Zn48–O126": 3.08, "Zn56–O233": 3.5}, "atoms_with_a_hole": [{"atom": "O76", "which": "bonded to the added H", "place": "1.1 Å into the amorphous InGaZnO₄ from interface 1", "bonds_angstrom": {"H246": 0.966, "Zn56": 1.971, "Zn58": 2.005, "In24": 2.438}, "iao_charge": -1.0, "O 1s shift, eV": {"HSE06": 3.11, "r²SCAN": 3.04, "PBEsol": 2.8}, "parts_of_PBEsol's_shift_eV": {"initial_state": 1.97, "final_state": 0.83}, "change_eV": {"HSE06": 3.63, "r²SCAN": 3.52, "PBEsol": 3.23}, "parts_of_PBEsol's_change_eV": {"initial_state": 2.53, "final_state": 0.7}}, {"atom": "Si157", "which": "3.3 Å from the defect's centre", "place": "1.6 Å into the amorphous SiO₂ from interface 1", "bonds_angstrom": {"O233": 1.601, "O204": 1.609, "O177": 1.625, "O134": 1.805}, "iao_charge": 1.79, "Si 2p shift, eV": {"HSE06": 1.15, "r²SCAN": 1.07, "PBEsol": 0.96}, "parts_of_PBEsol's_shift_eV": {"initial_state": 1.26, "final_state": -0.3}, "change_eV": {"HSE06": 1.68, "r²SCAN": 1.61, "PBEsol": 1.52}, "parts_of_PBEsol's_change_eV": {"initial_state": 1.41, "final_state": 0.11}}, {"atom": "In33", "which": "4.3 Å from the defect's centre", "place": "1.4 Å into the amorphous InGaZnO₄ from interface 1", "bonds_angstrom": {"O106": 2.029, "O78": 2.047, "O79": 2.111, "O122": 2.146, "O241": 2.199}, "iao_charge": 1.3, "In 3d shift, eV": {"HSE06": 1.22, "r²SCAN": 1.1, "PBEsol": 1.11}, "parts_of_PBEsol's_shift_eV": {"initial_state": 0.99, "final_state": 0.12}, "change_eV": {"HSE06": 1.02, "r²SCAN": 0.92, "PBEsol": 0.92}, "parts_of_PBEsol's_change_eV": {"initial_state": 1.02, "final_state": -0.1}}, {"atom": "Zn44", "which": "5.4 Å from the defect's centre", "place": "1.7 Å into the amorphous InGaZnO₄ from interface 1", "bonds_angstrom": {"O224": 1.842, "O106": 1.856, "O126": 2.033, "O234": 2.126}, "iao_charge": 1.53, "Zn 2p shift, eV": {"HSE06": 1.28, "r²SCAN": 1.21, "PBEsol": 1.13}, "parts_of_PBEsol's_shift_eV": {"initial_state": 1.28, "final_state": -0.15}, "change_eV": {"HSE06": 0.89, "r²SCAN": 0.86, "PBEsol": 0.77}, "parts_of_PBEsol's_change_eV": {"initial_state": 1.08, "final_state": -0.31}}], "near_atoms_angstrom": {"H246": [0.0, 0.0, 0.0], "O76": [0.29, 0.52, -0.76], "Zn58": [1.94, 1.58, -0.32], "Zn56": [0.34, -0.48, -2.45], "O233": [0.12, -2.52, 0.38], "O210": [-1.54, 0.47, 2.25], "O79": [-2.34, 1.59, 0.0], "In24": [-0.97, 2.47, -1.49], "O180": [2.63, 0.92, 1.44], "O204": [0.13, -1.36, 2.91], "Si174": [-2.21, 1.77, 1.62], "Si157": [0.09, -2.66, 1.97], "O99": [0.68, 3.31, -0.34], "O77": [-0.16, 1.32, -3.24], "O113": [3.37, 0.13, -1.35], "Si164": [-0.98, -0.35, 3.55], "O131": [1.68, -1.8, -2.87], "In33": [-4.04, 0.95, -1.09], "Zn44": [-4.56, -2.45, -1.36]}, "PBEsol's initial-state changes of the near atoms' lines, with no hole, eV": {"O76 1s": 2.53, "Zn58 2p": 1.16, "Zn56 2p": 1.34, "O233 1s": 0.07, "O210 1s": 1.21, "O79 1s": 1.36, "In24 3d": 1.45, "O180 1s": 1.09, "O204 1s": 1.16, "Si174 2p": 0.92, "Si157 2p": 1.41, "O99 1s": 1.2, "O77 1s": 1.66, "O113 1s": 0.88, "Si164 2p": 0.97, "O131 1s": 1.1}}, {"charge": "+1", "net_spin_moment_mu_B": 0, "Fermi levels at which our DFT code's HSE06 has it lowest of the charges that stayed at the defect, in eV over the valence edge of amorphous InGaZnO₄ where that layer comes nearest, in a gap of 2.62 eV": [2.45, 2.62], "place": "0.1 Å into the amorphous SiO₂ from interface 1", "new_bonds_angstrom": {"Zn44–O126": 2.05, "Zn48–O63": 2.3, "Si157–H246": 1.48}, "broken_bonds_angstrom": {"Zn45–O63": 2.68, "Zn48–O126": 2.95}, "atoms_with_a_hole": [{"atom": "O76", "which": "2.9 Å from the defect's centre", "place": "1.2 Å into the amorphous InGaZnO₄ from interface 1", "bonds_angstrom": {"Zn56": 1.881, "Zn58": 1.882, "In24": 2.087}, "bond_angles_degrees": [102, 121, 122], "iao_charge": -1.18, "O 1s shift, eV": {"HSE06": -0.18, "r²SCAN": -0.16, "PBEsol": -0.13}, "parts_of_PBEsol's_shift_eV": {"initial_state": -0.22, "final_state": 0.09}, "change_eV": {"HSE06": 0.34, "r²SCAN": 0.32, "PBEsol": 0.3}, "parts_of_PBEsol's_change_eV": {"initial_state": 0.34, "final_state": -0.04}}, {"atom": "Si157", "which": "bonded to the added H", "place": "0.8 Å into the amorphous SiO₂ from interface 1", "bonds_angstrom": {"H246": 1.481, "O177": 1.618, "O233": 1.632, "O204": 1.635}, "iao_charge": 1.56, "Si 2p shift, eV": {"HSE06": -0.54, "r²SCAN": -0.58, "PBEsol": -0.6}, "parts_of_PBEsol's_shift_eV": {"initial_state": -0.19, "final_state": -0.41}, "change_eV": {"HSE06": -0.01, "r²SCAN": -0.04, "PBEsol": -0.04}, "parts_of_PBEsol's_change_eV": {"initial_state": -0.04, "final_state": 0.0}}, {"atom": "In33", "which": "3.0 Å from the defect's centre", "place": "1.3 Å into the amorphous InGaZnO₄ from interface 1", "bonds_angstrom": {"O106": 2.053, "O78": 2.072, "O122": 2.109, "O79": 2.124, "O241": 2.156}, "iao_charge": 1.29, "In 3d shift, eV": {"HSE06": 0.66, "r²SCAN": 0.61, "PBEsol": 0.6}, "parts_of_PBEsol's_shift_eV": {"initial_state": 0.45, "final_state": 0.15}, "change_eV": {"HSE06": 0.46, "r²SCAN": 0.42, "PBEsol": 0.41}, "parts_of_PBEsol's_change_eV": {"initial_state": 0.48, "final_state": -0.07}}, {"atom": "Zn44", "which": "3.5 Å from the defect's centre", "place": "1.6 Å into the amorphous InGaZnO₄ from interface 1", "bonds_angstrom": {"O224": 1.838, "O106": 1.853, "O126": 2.054, "O234": 2.138}, "iao_charge": 1.53, "Zn 2p shift, eV": {"HSE06": 0.92, "r²SCAN": 0.88, "PBEsol": 0.85}, "parts_of_PBEsol's_shift_eV": {"initial_state": 0.94, "final_state": -0.09}, "change_eV": {"HSE06": 0.53, "r²SCAN": 0.53, "PBEsol": 0.49}, "parts_of_PBEsol's_change_eV": {"initial_state": 0.75, "final_state": -0.26}}], "near_atoms_angstrom": {"H246": [0.0, 0.0, 0.0], "Si157": [0.9, -0.94, 0.7], "O177": [-0.09, -2.02, 1.38], "O233": [1.91, -1.51, -0.45], "O204": [1.68, -0.21, 1.95], "O79": [-0.38, 2.56, -0.33], "O76": [2.24, 1.4, -1.28], "In33": [-1.99, 1.7, -1.42], "O210": [0.4, 1.99, 2.23], "Zn56": [2.15, -0.25, -2.18], "Si174": [-0.28, 3.02, 1.23], "Si164": [1.02, 0.77, 3.07], "O106": [-2.34, -0.05, -2.43], "O241": [-3.22, 1.29, 0.3], "Zn44": [-2.54, -1.75, -1.71], "In24": [1.12, 3.05, -1.9], "O122": [-0.69, 2.3, -2.98]}, "PBEsol's initial-state changes of the near atoms' lines, with no hole, eV": {"Si157 2p": -0.04, "O177 1s": 0.36, "O233 1s": 0.33, "O204 1s": 0.25, "O79 1s": 0.5, "O76 1s": 0.34, "In33 3d": 0.48, "O210 1s": 0.36, "Zn56 2p": 0.42, "Si174 2p": 0.38, "Si164 2p": 0.24, "O106 1s": 0.58, "O241 1s": 0.34, "Zn44 2p": 0.75, "In24 3d": 0.33, "O122 1s": 0.28}}], "agreement_of_the_functionals_on_the_changes": {"margin": 0.1, "all methods": {"on_each_atom's_sign": {"agree": 7, "disagree": 0, "too_close_to_tell": 1}, "on_each_pair's_order": {"agree": 25, "disagree": 0, "too_close_to_tell": 3}}, "r²SCAN against HSE06": {"on_each_atom's_sign": {"agree": 7, "disagree": 0, "too_close_to_tell": 1}, "on_each_pair's_order": {"agree": 25, "disagree": 0, "too_close_to_tell": 3}, "mean_difference": -0.05, "mean_absolute_difference_as_percent_of_the_mean_size": 4.7, "mean_absolute_difference_in_changes_between_atoms_as_percent_of_their_mean_size": 3.8}, "PBEsol against HSE06": {"on_each_atom's_sign": {"agree": 7, "disagree": 0, "too_close_to_tell": 1}, "on_each_pair's_order": {"agree": 27, "disagree": 0, "too_close_to_tell": 1}, "mean_difference": -0.117, "mean_absolute_difference_as_percent_of_the_mean_size": 11.0, "mean_absolute_difference_in_changes_between_atoms_as_percent_of_their_mean_size": 10.2}}, "median minutes for one hole on 32 CPUs, with each functional starting from the last one's orbitals": {"PBEsol": 6.2, "r²SCAN": 7.0, "HSE06": 70.0}, "run_times": ["single points of the ground state in VASP, in PBEsol, then r²SCAN, then HSE06, 3 runs (245 atoms): 4,372 to 5,245 s each on 32 vCPUs (AMD EPYC).", "single points with a core hole in VASP, in PBEsol, then r²SCAN, then HSE06, 27 runs (245 atoms): 3,062 to 7,804 s each on 32 vCPUs (AMD EPYC, Intel Xeon).", "single points with a core hole and no empty bands in VASP, from PBEsol's ground state, in PBEsol (245 atoms): 476 s on 32 vCPUs (AMD EPYC)."]}